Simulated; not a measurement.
{"formula": "TiPd9Zn2", "space_group": "P4/mmm", "property": "relaxed structure and formation energy", "method": {"name": "r²SCAN", "program": "dft", "known_error": "On alloys and other crystals with few anions or none in our tests, it missed measured formation enthalpies by 0.05 eV per atom and volumes by 1.5% on average. Its competing phases and elements may have used any of our builds. Put on one zero, their energies agreed within 0.13 meV per atom in nine of ten, but about one magnetic run in fifty ended in another state."}, "notes": ["A learned potential took the relaxation's first steps, and DFT finished it. No distortion of lower symmetry was looked for, except any that an order of spins or orbitals brings, so the crystal may be unstable against one.", "The hull is built from a list of measured and predicted phases of these elements, in the same method. Most of those were relaxed by a learned potential and then loosely by DFT, which in a few left the potential's cell as it was.", "In our tests the cohesive energies of 22 transition metals missed by 0.4 eV per atom on average, and a compound carries its elements' errors in proportion.", "The states at the Fermi level are averaged over about 0.1 eV.", "A label such as Pd1 counts that element's sites, in the structure's order.", "The formation energy is relative to ω-Ti (lower in r²SCAN than its usual form), fcc Pd (ferromagnetic in r²SCAN, unlike the real metal; the moments lower that metal by about 10 meV per Pd atom) and hcp Zn.", "Our list of phases has no other structure of this formula, so none was compared."], "values": {"formation_energy_eV_per_atom": -0.447, "energy_above_hull_meV_per_atom": 38, "cohesive_energy_eV_per_atom": 4.16, "band_gap_eV": 0.0, "states_at_fermi_level_per_eV_per_atom": 0.84, "unenhanced_sommerfeld_coefficient_mJ_per_K2_per_mol_of_atoms": 1.98, "density_g_per_cm3": 10.76, "volume_Å3_per_atom": 14.62, "magnetic_order": "none", "dimensions_of_bonding": 3, "is_polar": false, "nearest_neighbours_Å": {"Pd–Zn": 2.71, "Pd–Pd": 2.73, "Ti–Pd": 2.73}, "neighbours": {"Ti": "12 Pd (8 at 2.73 and 4 at 2.74 Å) [cuboctahedron]", "Pd1": "8 Pd at 2.73 Å and 4 Ti at 2.74 Å [cuboctahedron]", "Pd2": "4 Zn at 2.71 Å and 8 Pd (4 at 2.74 and 4 at 2.76 Å) [cuboctahedron]", "Pd3": "8 Pd (4 at 2.74 and 4 at 2.76 Å) and 4 Zn at 2.74 Å [cuboctahedron]", "Pd4": "2 Ti at 2.73 Å, 8 Pd (2 at 2.73 and 6 at 2.74 Å) and 2 Zn at 2.80 Å [cuboctahedron]", "Zn": "12 Pd (4 at 2.71, 4 at 2.74 and 4 at 2.80 Å) [cuboctahedron]"}, "shortest_distances_of_other_pairs_Å": {"Zn–Zn": 3.78, "Ti–Ti": 3.88, "Ti–Zn": 3.94}, "lowest_mixture_of_other_formulas": [{"formula": "TiPd5", "space_group": "Cmmm", "share_of_atoms": 0.5, "formation_energy_eV_per_atom": -0.491, "structure_is_by_analogy": true}, {"formula": "Pd2Zn", "space_group": "Pnma", "share_of_atoms": 0.5, "formation_energy_eV_per_atom": -0.48, "structure_is_from": "the Materials Project"}], "energy_above_that_mixture_meV_per_atom": 38}, "structure": {"cell": {"a": 3.878, "c": 11.661}, "sites": [["Ti", "1a", 0, 0, 0], ["Pd", "1c", 0.5, 0.5, 0], ["Pd", "2e", 0, 0.5, 0.5], ["Pd", "2h", 0.5, 0.5, 0.3311], ["Pd", "4i", 0, 0.5, 0.1648], ["Zn", "2g", 0, 0, 0.3377]], "relaxed_in": "r²SCAN", "before_relaxation": {"source": "a calculated one from the Alexandria database", "space_group": "P4/mmm", "cell": {"a": 3.911, "c": 11.817}, "sites": [["Ti", "1a", 0, 0, 0], ["Pd", "1c", 0.5, 0.5, 0], ["Pd", "2e", 0, 0.5, 0.5], ["Pd", "2h", 0.5, 0.5, 0.3306], ["Pd", "4i", 0, 0.5, 0.1642], ["Zn", "2g", 0, 0, 0.3376]]}}, "notes_on_the_results": {"notes": ["No lower state came from starting with parallel or opposed spins."]}, "run_times": {"relaxation_and_ground_state": ["The learned potential PET-MAD, first guess at the structure, which DFT may not use (12 atoms): 12 s on 4 vCPUs (Intel Xeon).", "r²SCAN single point, 17 runs (12 atoms): from 9 s (196 k-points, light settings) to 28 s (486 k-points) on 4 vCPUs (AMD EPYC), summing to 5.7 min.", "r²SCAN single point, 5 runs (spin-polarised, light settings): from 9 s to 16 s (both of those: 12 atoms, 243 k-points) on 16 vCPUs, summing to 64 s.", "r²SCAN relaxation (12 atoms, 256 k-points, 4 steps): 10 s on 16 vCPUs (AMD EPYC).", "r²SCAN single point with band energies (12 atoms, 256 k-points, bands at 126 k-points): 12 s on 16 vCPUs (AMD EPYC).", "Together these used 47 vCPU-minutes."]}}